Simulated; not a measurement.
{"formula": "DyErCl6", "space_group": "C2", "property": "refractive index and optical absorption", "method": {"name": "r²SCAN+rVV10 by independent particles, moved to HSE06's gap, without excitons, local fields, phonons or spin–orbit coupling", "program": "our DFT code", "known_error": "We have no test with 4f electrons held in the core, and in our tests on 54 other crystals with direct gaps over 1.2 eV, it missed the refractive index measured below the gap by 3% on average."}, "notes": ["Local fields would lower the index and the absorption most for light polarised perpendicular to its layers. In our tests on four layered semiconductors, that index less the one within the layers was 0.2 to 0.6 too high, so a large birefringence may be half the real one, and a small one many times too small or of the wrong sign. The 4f electrons of Dy and Er are held in the core, so every transition from or to them is missing, and the real crystal can absorb light below these onsets.", "The onsets rest on HSE06's gap, which is too narrow in such halides, and leave out excitons, which lower a real edge and so take back part of that error. In our tests on five, that gap lay from 1.5 eV under the measured edge of absorption to 0.3 above it.", "Coordinates of k are in the reciprocal axes of the conventional cell.", "The remaining notes are on the crystal's structure and ground state.", "Dy and Er are calculated as trivalent, with their 4f electrons held in the core, so those moments and levels are left out. Their PAW files are pslibrary's, regenerated with an added f projector that was set by agreement with VASP.", "The gap in r²SCAN+rVV10 is usually too narrow, but the 4f levels that are left out, above all Pr's and Tb's, can really lie inside a wide gap, and make the real one narrower still."], "values": {"refractive_index_at_long_wavelengths": 1.74, "electronic_permittivity": 3.01, "refractive_index_at_589_nm": 1.76, "refractive_index_at_589_nm_by_polarisation": {"perpendicular to the ab plane": 1.74, "along a": 1.77, "along b": 1.77}, "birefringence_at_long_wavelengths": 0.029, "birefringence_at_589_nm": 0.032, "abbe_number": 40, "onset_of_direct_absorption_at_1_per_μm_eV": 6.36, "onset_above_band_gap_eV": 0.36, "onset_of_direct_absorption_at_10_per_μm_eV": 6.57, "direct_absorption_at_589_nm_per_μm": 0, "efficiency_of_an_ideal_solar_cell_0.5_μm_thick_by_direct_absorption_percent": 0.0}, "structure": {"cell": {"a": 6.791, "b": 11.718, "c": 6.323, "beta": 110.82}, "sites": [["Dy", "2a", 0, 0, 0], ["Er", "2a", 0, 0.3327, 0], ["Cl", "4c", 0.2202, 0.1679, 0.252], ["Cl", "4c", 0.2389, 0.3435, 0.7558], ["Cl", "4c", 0.2431, 0.9876, 0.7551]], "relaxed_in": "r²SCAN+rVV10", "starting_structure": "a calculated one from the Open Quantum Materials Database"}, "ground_state": {"method": "r²SCAN+rVV10", "program": "our DFT code", "energy_above_hull_meV_per_atom": 25, "magnetic_order_without_4f_moments": "none"}, "notes_on_the_results": {"notes": ["Every transition is moved up by 0.89 eV, which makes the least direct gap 6.12 eV, as in HSE06. The band gap in HSE06 is 6.00 eV, and without phonons nothing is absorbed between the two.", "The transition across r²SCAN+rVV10's least direct gap, at the zone-boundary point k = (0, 1, 0), is forbidden or nearly so: its Kane energy 2|p|²/m is under 0.01 eV. The first transition at that point whose mean Kane energy is 1 eV or more lies 0.51 eV higher.", "Some polarisation reaches 1 per μm at 6.29 eV, and at 6.38 eV all of them do, a spread of 0.09 eV. The first polarisation lies at 29° from c and the last at 35° from c, 64° apart.", "Up to 13 eV, the mean ε₂, smoothed by 0.1 eV, has peaks of 4.9 at 7.0 eV, 5.5 at 9.7 eV and 3.9 at 11.1 eV."]}, "run_times": {"this_property": ["Our DFT code, HSE06 single point with band energies (8 atoms, 3×3×3 k-mesh, bands at 7 k-points): 81 s on 16 vCPUs (Intel Xeon).", "Our DFT code, r²SCAN+rVV10 single point with independent-particle optics (8 atoms, 80 k-points, 84 bands, k·p interpolation between the k-points): 95 s on 4 vCPUs (Intel Xeon).", "Our DFT code, r²SCAN+rVV10 single point with independent-particle optics (8 atoms, 80 k-points, 1 k-point for the optics, 34 empty bands): 52 s on 4 vCPUs (Intel Xeon).", "Together these used 31 vCPU-minutes."]}}